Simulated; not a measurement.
{"formula": "Sc3Pt2Au3", "space_group": "P-62m", "property": "Bader charges", "method": {"name": "r²SCAN, with Bader's analysis of the density", "program": "our DFT code", "known_error": "In our tests on over 100 crystals, our DFT code's and VASP's mean charges of an element differed by 0.01 e in the median, and by about 0.3 e at most, in perchlorates, where our DFT code's match a calculation with all the electrons."}, "notes": ["A Bader charge is not an oxidation state: in a salt it's usually smaller, and in an alloy it also counts how the atoms share the space.", "Our own script averages the atoms' charges, and gives any maximum of the density on a bond between two like atoms of a non-metal or metalloid to those atoms.", "Electrons between the atoms, as in an electride, count as an atom's unless the density has a maximum there.", "The values leave out spin–orbit coupling."], "values": {"mean_charges_e": {"Sc": 1.71, "Pt": -1.44, "Au": -0.75}, "mean_basin_volumes_Å3": {"Sc": 10.3, "Pt": 23.3, "Au": 23.5}}, "structure": {"cell": {"a": 7.199, "c": 3.295}, "sites": [["Sc", "3f", 0.406, 0, 0], ["Pt", "2d", "1/3", "2/3", 0.5], ["Au", "3g", 0.7713, 0, 0.5]], "relaxed_in": "r²SCAN", "starting_structure": "a calculated one from the Alexandria database"}, "ground_state": {"method": "r²SCAN", "program": "our DFT code", "energy_above_hull_meV_per_atom": 26, "magnetic_order": "none"}, "run_times": {"this_property": ["Our DFT code, r²SCAN single point with Bader charges (8 atoms, 735 k-points): 24 s on 4 vCPUs (AMD EPYC)."]}}